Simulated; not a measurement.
{"property": "migration barrier of a dopant or an impurity", "host": "Y3Al5O12", "host_structure": "garnet", "guest": "P", "defect": "interstitial P", "charge": 5, "unpaired_electrons": 0, "choice_of_charge": "A rough first look in r²SCAN tried the charges +5, +3, +1 and −1. This one was taken as the lowest of those over part of the gap. It needn't be the stable one at a given Fermi level.", "definition": "The highest point of the lowest path that was found on which the guest can travel without end in at least one direction, counted from the defect's lowest form (a form is a relaxed local minimum), at a fixed charge and spin. As for diffusion in equilibrium, the path needn't pass through that form, though a guest that starts there has to get out of it first. The guest may take a host atom's site while that atom stays beside it (within 3.3 Å for the lowest form, unless the path has a lower one, and about 4.7 Å on the way, or 0.3 Å more in the larger cell). It leaves out the energy to form the defect, and any trapping at others.", "method": "Plane-wave PAW DFT in our DFT code, on the host's r²SCAN lattice, with the supercell fixed and all atoms free. Forms were relaxed from many starts and joined by climbing-image elastic bands, in r²SCAN at 420 eV, in 80 sites with one mean-value k-point. The search then went on from its low forms and hops in 320 sites with the Γ point. In all it took 211 relaxations and 214 bands in r²SCAN. r²SCAN's barrier is from single points on the deciding structures, at 520 eV with one mean-value k-point. HSE06's adds to each of those the change from r²SCAN to HSE06 in the 80-site cell, where both relaxed the forms and the bands. HSE06 had no search of its own. The barrier has no spin polarisation. Single points at 420 eV, with the searches' k-points, then tested the lowest form and the highest saddle against r²SCAN's triplet and, if that lay under 2.5 eV above, against a start with opposite spins. Warnings about magnetism can come from those. A charged cell has a uniform background, and no correction, which would nearly cancel in a barrier. There is no zero-point, thermal, spin–orbit or added dispersion term.", "known_errors": "Against measured barriers of interstitials, r²SCAN missed 13 in covalent semiconductors, mostly silicon, by 0.11 eV on average (at worst 0.75 too low); 5 of H, Li and He in TiO₂, SnO₂ and In₂O₃ by 0.42 eV on average (at worst 1.15 too low); and 10 loosely measured ones, most in nitrides, by 0.43 eV on average (at worst 1.15 too low). HSE06 did about as well. None was of a halogen or in HfO₂, ZrO₂ or Al₂O₃, and a measured barrier can include trapping or be along a harder direction. The search can miss a lower form or path. A second one, with other random starts and twice the effort, moved 3 of 97 barriers by over 0.1 eV. VASP, on the same structures, came within 0.02 eV of 18 r²SCAN barriers of closed-shell defects in hosts with a gap, on average, and 0.11 at worst.", "migration_barrier_eV": {"r2SCAN": 3.17, "HSE06": 3.12}, "r2SCAN_barrier_is_for_travel": "in all three dimensions", "directions": {"about": "These are r²SCAN's as relaxed, and those by extent count from form A. Directions and planes are in the conventional cell, and stand for their equivalents, which together may span more dimensions than one path does. All but the lowest had a lighter search, and so are upper bounds.", "r2SCAN_barriers_by_extent_of_travel_eV": {"in all three dimensions": 3.17}, "if_it_never_rests_on_a_host_site": {"r2SCAN_barrier_eV": 1.89, "from_a_form_whose_r2SCAN_energy_is_eV": 2.02, "which_is": "P between the sites. Nearest to the guest are 4 O at 1.53 to 1.55 Å."}}, "path": {"about": "Structures and energies here are r²SCAN's as relaxed, before the final single points, and energies count from form A. A letter stands for all of a form's copies by symmetry, and a hop may be taken either way. Up to five of the lowest forms are listed, with those on the path. Other atoms than those named may lie well off their sites.", "forms": {"A": {"r2SCAN_energy_eV": 0.0, "is": "P on a site of Al, with a displaced Al atom 4.1 Å from it. Nearest to the guest are 4 O at 1.54 to 1.56 Å."}, "B": {"r2SCAN_energy_eV": 0.78, "is": "P on a site of Al, with a displaced Al atom 4.9 Å from it. Nearest to the guest are 4 O at 1.52 to 1.57 Å."}, "C": {"r2SCAN_energy_eV": 0.96, "is": "P on a site of Al, with a displaced Al atom 2.9 Å from it. Nearest to the guest are 4 O at 1.52 to 1.59 Å."}, "D": {"r2SCAN_energy_eV": 1.17, "is": "P on a site of Al, with a displaced Al atom 4.2 Å from it. Nearest to the guest are 4 O at 1.53 to 1.56 Å."}, "E": {"r2SCAN_energy_eV": 1.21, "is": "P on a site of Al, with a displaced Al atom 3.0 Å from it. Nearest to the guest are 4 O at 1.53 to 1.57 Å."}, "F": {"r2SCAN_energy_eV": 2.02, "is": "P between the sites. Nearest to the guest are 4 O at 1.53 to 1.55 Å."}, "G": {"r2SCAN_energy_eV": 2.11, "is": "P between the sites, with a displaced Al atom 2.7 Å from it. Nearest to the guest are 4 O at 1.50 to 1.59 Å."}, "H": {"r2SCAN_energy_eV": 2.2, "is": "P 0.4 Å from a site of Al, with a displaced Al atom 2.4 Å from it. Nearest to the guest are 4 O at 1.50 to 1.57 Å."}, "I": {"r2SCAN_energy_eV": 2.21, "is": "P between the sites, with a displaced Al atom 2.9 Å from it. Nearest to the guest are 4 O at 1.51 to 1.60 Å."}, "J": {"r2SCAN_energy_eV": 2.3, "is": "P between the sites, with a displaced Al atom 3.3 Å from it. Nearest to the guest are 4 O at 1.51 to 1.61 Å."}, "K": {"r2SCAN_energy_eV": 2.42, "is": "P between the sites, with a displaced Al atom 2.6 Å from it. Nearest to the guest are 4 O at 1.50 to 1.58 Å."}, "L": {"r2SCAN_energy_eV": 2.42, "is": "P between the sites. Nearest to the guest are 4 O at 1.52 to 1.57 Å."}, "M": {"r2SCAN_energy_eV": 2.61, "is": "P between the sites. Nearest to the guest are 4 O at 1.53 to 1.59 Å."}}, "hops": [{"hop": 1, "between": ["H", "C"], "largest_moves": "Al by 2.4 Å and Al by 1.3 Å", "r2SCAN_energies_along_it_eV": [2.2, 2.59, 2.89, 2.82, 2.37, 2.04, 1.82, 1.47, 0.96]}, {"hop": 2, "between": ["D", "H"], "largest_moves": "Al by 1.8 Å and Al by 1.5 Å", "r2SCAN_energies_along_it_eV": [1.17, 1.41, 2.22, 3.17, 3.02, 3.0, 2.48, 2.2], "is_the_highest": true}, {"hop": 3, "between": ["D", "B"], "largest_moves": "Al by 1.3 Å", "r2SCAN_energies_along_it_eV": [1.17, 1.59, 1.17, 0.85, 0.78]}, {"hop": 4, "between": ["B", "J"], "largest_moves": "P by 1.0 Å", "r2SCAN_energies_along_it_eV": [0.78, 1.01, 2.03, 2.82, 2.3]}, {"hop": 5, "between": ["J", "I"], "largest_moves": "Al by 0.8 Å", "r2SCAN_energies_along_it_eV": [2.3, 2.45, 2.38, 2.22, 2.21]}, {"hop": 6, "between": ["I", "K"], "largest_moves": "Al by 0.8 Å", "r2SCAN_energies_along_it_eV": [2.21, 2.26, 2.4, 2.51, 2.42]}, {"hop": 7, "between": ["M", "K"], "largest_moves": "P by 0.9 Å and Al by 0.9 Å", "r2SCAN_energies_along_it_eV": [2.61, 3.0, 3.12, 2.9, 2.7, 2.42]}, {"hop": 8, "between": ["M", "L"], "largest_moves": "O by 0.7 Å", "r2SCAN_energies_along_it_eV": [2.61, 2.65, 2.6, 2.46, 2.42]}, {"hop": 9, "between": ["F", "L"], "largest_moves": "O by 1.1 Å, O by 1.0 Å, O by 1.0 Å and P by 0.4 Å", "r2SCAN_energies_along_it_eV": [2.02, 2.66, 2.81, 3.04, 2.89, 2.42]}, {"hop": 10, "between": ["D", "E"], "largest_moves": "O by 0.6 Å", "r2SCAN_energies_along_it_eV": [1.17, 1.23, 1.27, 1.25, 1.21]}, {"hop": 11, "between": ["E", "A"], "largest_moves": "Al by 1.2 Å", "r2SCAN_energies_along_it_eV": [1.21, 1.27, 0.89, 0.28, 0.0]}, {"hop": 12, "between": ["C", "A"], "largest_moves": "Al by 1.2 Å", "r2SCAN_energies_along_it_eV": [0.96, 1.14, 0.68, 0.16, 0.0]}], "a_sequence_of_hops_that_repeats": [1, 2, 3, 4, 5, 6, 7, 8, 9, 9, 8, 7, 6, 5, 4, 3, 10, 11, 12, 1, 2, 10, 11, 12], "at_the_highest_saddle": "Nearest to the guest are 4 O at 1.50 to 1.59 Å."}, "r2SCAN_as_relaxed_by_sites_in_the_supercell_eV": {"80": 2.98, "320": 3.17, "80, for the larger cell's form and saddle": 2.92}, "structures": {"about": "The cells are the host's r²SCAN ones. The atoms are those within 4.5 Å of the guest, in Å from it, as r²SCAN relaxed them. The saddle needn't lie beside the lowest form.", "space_group": "Ia-3d (230)", "conventional_cell_ang": [[12.009, 0.0, 0.0], [0.0, 12.009, 0.0], [0.0, 0.0, 12.009]], "supercell_ang": [[12.009, 12.009, 0.0], [12.009, -12.009, 0.0], [-12.009, 0.0, -12.009]], "lowest_form": ["P 0.00 0.00 0.00", "O 1.14 -0.92 -0.49", "O -0.51 0.95 -1.11", "O 0.49 0.95 1.12", "O -1.11 -0.98 0.49", "Y -0.01 3.05 0.03", "Y 0.17 -3.04 0.10", "O -2.55 -0.89 -1.92", "O 2.65 -0.87 1.81", "O 1.82 0.92 -2.62", "O -1.79 0.87 2.66", "Al -3.12 -1.42 0.02", "Al 3.12 -1.46 0.06", "Al 0.14 1.51 -3.09", "Al -0.05 1.49 3.11", "O -0.17 -2.70 -2.21", "O 2.34 2.69 -0.32", "O 0.35 -2.68 2.40", "O -2.37 2.71 0.37", "O -3.59 0.32 0.36", "O 0.35 -0.28 3.63", "O 3.64 0.31 -0.33", "Al 3.02 1.52 -1.47", "Al -2.99 1.52 1.54", "Al 1.51 -1.48 3.03", "O -0.20 -0.25 -3.71", "Y 1.51 -1.53 -3.10", "Y 3.11 1.53 1.53", "Y -1.50 -1.51 3.15", "Y -3.19 1.62 -1.43", "Al -1.88 -2.62 -2.33", "O -2.45 -3.12 -0.60", "O 2.41 -3.22 0.39", "O -0.37 3.23 2.39", "O 0.27 3.24 -2.41", "Al -1.91 -0.36 -3.61", "O -1.84 1.64 -3.29", "O 3.31 -2.03 -1.74", "O -3.29 -2.06 1.76", "O 1.76 2.05 3.32"], "highest_saddle": ["P 0.00 0.00 0.00", "O -0.61 1.03 0.91", "O 1.01 -1.02 0.48", "O -1.05 -0.84 -0.77", "O 0.64 0.81 -1.20", "Al 0.04 -0.43 -2.40", "O 1.70 0.90 2.27", "Y -0.17 -3.09 -0.24", "Y -0.08 3.08 -0.36", "Al -0.05 1.50 2.77", "O -2.71 -0.92 1.40", "O -0.43 -0.32 3.24", "O -1.61 0.77 -2.84", "O 0.01 -2.24 -2.53", "O 2.37 -1.09 -2.16", "O -0.46 -2.74 2.02", "Al 3.05 -1.53 -0.37", "Al -1.60 -1.52 2.65", "Al 2.91 1.49 1.12", "O 3.47 0.27 -0.07", "Y 1.44 -1.58 2.80", "O 2.28 2.70 -0.03", "Al -3.23 -1.52 -0.34", "O -2.39 2.65 -0.71", "O -3.65 0.25 -0.74", "Y -3.22 1.52 1.14", "Al -2.99 1.44 -1.86", "O 0.27 3.24 2.00", "Y 3.06 1.59 -1.88", "O 2.28 -3.23 -0.69", "O -1.87 2.05 2.95", "O -2.47 -3.24 -0.04", "O 3.25 -2.07 1.41", "O 0.19 -0.18 -4.10", "Al -0.15 1.71 -3.76", "Al 1.66 -2.42 -3.16", "O -0.46 3.24 -2.83"]}, "warnings_in_any_run_including_those_set_aside": {"cutoff_below_recommended": "The cutoff of 420 eV is below the recommended 500 eV.", "lost_moment": "An atom or the cell lost its initial magnetic moment.", "neb_end_point": "The last end point is at least 0.064 eV higher than another geometry on the same side of the energy maximum, so the barrier from this end point is underestimated.", "changed_orbitals": "An atom's p, d or f electrons moved to other orbitals or atoms between two SCF runs."}, "run_times": ["a first look at one charge, with several r²SCAN relaxations side by side, in our DFT code (81 atoms): 325 s on 16 vCPUs (AMD EPYC).", "a stretch of the search, which is many r²SCAN relaxations and elastic bands, in our DFT code, 6 runs (81 to 321 atoms): 336 to 6,254 s each on 16 vCPUs (AMD EPYC, Intel Xeon).", "r²SCAN single point, in our DFT code, 2 runs (81 atoms): 15 s each on 16 vCPUs (AMD EPYC).", "r²SCAN single point, at the higher cutoff and on the finer mesh, in our DFT code, 4 runs (321 atoms): 82 to 100 s each on 16 vCPUs (AMD EPYC).", "relaxations in r²SCAN and then in HSE06, in our DFT code (81 atoms): 34 s on 16 vCPUs (AMD EPYC).", "elastic bands in r²SCAN and then in HSE06, with their ends' relaxations, in our DFT code, 3 runs (81 atoms): 238 to 333 s each on 16 vCPUs (AMD EPYC).", "HSE06 single point, in our DFT code (81 atoms): 38 s on 16 vCPUs (AMD EPYC).", "r²SCAN single points that test a closed shell against spin-polarised states, in our DFT code, 3 runs (81 to 321 atoms): 37 to 207 s each on 16 vCPUs (AMD EPYC)."]}